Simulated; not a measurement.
{"formula": "TlBa2YCu2O7", "space_group": "P4/mmm", "property": "band gap", "method": {"name": "HSE06, without phonons or spin–orbit coupling, but for the values that name the coupling", "program": "dft", "known_error": "In our tests on nine magnetic oxides of copper, HSE06's gap was always wider than the measured one, by 1.4 eV on average."}, "notes": ["Whether the gap is direct is judged in the zone of the magnetic cell, which is twice as large as the crystal's primitive cell and folds its bands.", "That is with the moments along c, and is only an estimate, since a magnet's band edges may be other states in the two methods.", "The remaining notes are on the crystal's structure and ground state.", "r²SCAN can choose the wrong magnetic order, or give one to a crystal that really has none."], "structure": {"cell": {"a": 3.842, "c": 12.591}, "sites": [["Tl", "1a", 0, 0, 0], ["Ba", "2h", 0.5, 0.5, 0.207], ["Y", "1d", 0.5, 0.5, 0.5], ["Cu", "2g", 0, 0, 0.3737], ["O", "1c", 0.5, 0.5, 0], ["O", "2g", 0, 0, 0.1649], ["O", "4i", 0, 0.5, 0.3865]], "relaxed_in": "r²SCAN", "starting_structure": "a calculated one from the Materials Project"}, "values": {"band_gap_eV": 2.47, "gap_type": "indirect", "least_direct_gap_eV": 2.63, "band_gap_with_spin_orbit_eV": 2.46, "sizes_of_the_largest_moments_within_atomic_spheres_μB": {"Cu": 0.66}}, "measured": ["Measured: ordered moment 0.52 μB (for Cu, at a low temperature, by neutron scattering).", "Measured: ordered moment 0.52 μB (powder, for Cu, neutron diffraction)."], "ground_state": {"method": "r²SCAN", "program": "dft", "energy_above_hull_meV_per_atom": 0, "band_gap_eV": 0.41, "band_gap_with_spin_orbit_eV": 0.39, "magnetic_order": "antiferromagnetic"}, "notes_on_the_results": {"notes": ["The gap with spin–orbit coupling is HSE06's, less the 0.01 eV that the coupling takes from the gap in r²SCAN on this structure."]}, "run_times": {"this_property": ["HSE06 single point with band energies (26 atoms, 18 k-points, bands at 5 k-points, spin-polarised): 52 s on 16 vCPUs (AMD EPYC)."]}}